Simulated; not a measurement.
{"formula": "In2SeS", "space_group": "P3m1", "property": "piezoelectric response", "method": {"name": "r²SCAN+rVV10, from the Berry phases and stresses of strained cells, the Born charges and the vibrations at Γ, at 0 K, with the response to a field in r²SCAN", "program": "dft", "known_error": "In our tests of r²SCAN on three crystals like wurtzite, d₃₃ was 2 to 20% from the measured one, and a soft crystal's coefficients, or those whose electrons' and atoms' parts largely cancel, can be much further off."}, "notes": ["The coefficients are the independent ones of one domain, in Voigt's notation, with x along a and y in the plane of a and b. e is for a held strain, and d for a free crystal. Both change sign in the inverted crystal."], "caution": "Some of these results are doubtful; see the notes after them.", "structure": {"cell": {"a": 4.01, "c": 9.244}, "sites": [["In", "1a", 0, 0, 0], ["In", "1b", "1/3", "2/3", 0.4262], ["Se", "1a", 0, 0, 0.5609], ["S", "1b", "1/3", "2/3", 0.1664]], "relaxed_in": "r²SCAN+rVV10", "starting_structure": "a calculated one from the Alexandria database"}, "values": {"largest_longitudinal_e_C_per_m2": null, "largest_longitudinal_d_pC_per_N": null, "largest_shear_d_pC_per_N": null, "size_of_hydrostatic_d_pC_per_N": null, "largest_longitudinal_g_mV_m_per_N": null, "largest_thickness_coupling_k2_percent": null, "largest_shear_thickness_coupling_k2_percent": null, "largest_clamped_film_e31f_C_per_m2": null, "largest_harvesting_figure_GPa": null, "e_C_per_m2": null, "d_pC_per_N": null}, "ground_state": {"method": "r²SCAN+rVV10", "program": "dft", "energy_above_hull_meV_per_atom": 159, "magnetic_order": "none"}, "notes_on_the_results": {"notes": ["No reliable coefficients were found. With the atoms free, the lowest eigenvalue of the elastic constants, which counts a shear's constant twice, is −11.6 GPa, and still −5.6 GPa with the vibrations and strains stiffened by their likely error, so in this method the structure is mechanically unstable. The lowest eigenvalue belongs to the strain ε₄, with x along a and y in the plane of a and b. What the strained cells gave in r²SCAN+rVV10 follows. Those numbers are for a cell that is held in this shape, and don't count as results. Elastic constants, with the atoms free and no field: C₁₁ = 45.2, C₁₂ = 17.3, C₁₃ = 4.0, C₃₃ = 21.7, C₄₄ = −5.8 and C₁₄ = −0.8 GPa. Piezoelectric stress coefficients, with x along a and y in the plane of a and b: e₁₅ = −0.06, e₂₂ = 0.04, e₃₁ = −0.05 and e₃₃ = −0.04 C/m².", "The remaining notes are on the crystal's structure and ground state.", "At its size, the gap in r²SCAN+rVV10 is typically 20 to 40% too narrow, by our tests, and can be under half the real one."]}, "run_times": {"this_property": ["r²SCAN+rVV10 finite-difference Γ-point phonons with their ground state (4 atoms, 144 k-points): 18 s on 16 vCPUs (AMD EPYC).", "r²SCAN DFPT permittivity and Born charges with their ground state (4 atoms, 144 k-points, further k-points of its own for the field's response): 23 s on 4 vCPUs (Intel Xeon 6975P-C).", "r²SCAN+rVV10 single point with Berry-phase polarisation, 5 runs (4 atoms, 256 k-points): 22 to 40 s each on 4 vCPUs (AMD EPYC), summing to 2.8 min.", "Together these used 17 vCPU-minutes."]}}